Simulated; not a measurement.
{"formula": "ZrTa4Ir5", "space_group": "P4/mmm", "property": "Bader charges", "method": {"name": "r²SCAN, with Bader's analysis of the density", "program": "our DFT code", "known_error": "In our tests on over 100 crystals, our DFT code's and VASP's mean charges of an element differed by 0.01 e in the median, and by about 0.3 e at most, in perchlorates, where our DFT code's match a calculation with all the electrons."}, "notes": ["Sites are numbered by element in the order of the structure's list, and are given only where an element's atoms differ by 0.05 e or more.", "A Bader charge is not an oxidation state: in a salt it's usually smaller, and in an alloy it also counts how the atoms share the space.", "Our own script averages the atoms' charges, and gives any maximum of the density on a bond between two like atoms of a non-metal or metalloid to those atoms.", "Electrons between the atoms, as in an electride, count as an atom's unless the density has a maximum there.", "The values leave out spin–orbit coupling."], "structure": {"cell": {"a": 2.906, "c": 19.143}, "sites": [["Zr", "1a", 0, 0, 0], ["Ta", "2g", 0, 0, 0.2016], ["Ta", "2g", 0, 0, 0.4007], ["Ir", "1d", 0.5, 0.5, 0.5], ["Ir", "2h", 0.5, 0.5, 0.1068], ["Ir", "2h", 0.5, 0.5, 0.3006]], "relaxed_in": "r²SCAN", "starting_structure": "a calculated one from the Alexandria database"}, "values": {"mean_charges_e": {"Zr": 1.48, "Ta": 1.35, "Ir": -1.37}, "charges_of_unlike_sites_e": {"Ir1": -1.33, "Ir2": -1.44, "Ir3": -1.32}, "mean_basin_volumes_Å3": {"Zr": 12.9, "Ta": 12.8, "Ir": 19.5}}, "ground_state": {"method": "r²SCAN", "program": "our DFT code", "energy_above_hull_meV_per_atom": 56, "magnetic_order": "none"}, "run_times": {"this_property": ["Our DFT code, r²SCAN single point with Bader charges (10 atoms, 576 k-points): 74 s on 4 vCPUs (Intel Xeon)."]}}